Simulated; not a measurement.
{"formula": "Rb2AgF3", "space_group": "C2/c", "property": "spin–orbit splittings at the band edges", "method": {"name": "r²SCAN with spin–orbit coupling", "program": "dft", "known_error": "In our tests on 11 semiconductors with no atom heavier than tellurium, r²SCAN's split-off energies were typically 5% under the measured ones (in Carrier and Wei, arXiv:cond-mat/0403409), while its gaps are usually too narrow, and its spin splittings have had only one test against measurement (Sakano et al., arXiv:1205.3005)."}, "notes": ["The bands, and so the gap, were made self-consistent with spin–orbit coupling, with no atom moved.", "The crystal has an inversion, which with time reversal keeps every level twofold, so no band's spins are split.", "Coordinates of k are in the reciprocal axes of the conventional cell.", "The remaining notes are on the crystal's structure and ground state.", "r²SCAN puts Cu's and Ag's filled d levels too high, so such a compound's gap is typically 1 to 2 eV too narrow, and can close."], "caution": "The crystal's structure or ground state is in some doubt; see the notes after the results.", "structure": {"cell": {"a": 12.243, "b": 6.816, "c": 6.674, "beta": 111.15}, "sites": [["Rb", "8f", 0.1565, 0.1528, 0.1778], ["Ag", "4e", 0, 0.5478, 0.25], ["F", "4e", 0, 0.8973, 0.25], ["F", "8f", 0.1751, 0.4912, 0.4569]], "relaxed_in": "r²SCAN", "starting_structure": "a calculated one from the Alexandria database"}, "values": {"r²SCAN_gap_without_the_coupling_eV": 2.89, "r²SCAN_gap_with_the_coupling_eV": 2.85, "valence_top_at": "near k = (0.08, 0.42, 0)", "conduction_bottom_at": "Γ", "valence_spin_splitting_meV": 0, "valence_spin_splitting_coefficient_α_eV_Å": 0, "conduction_spin_splitting_meV": 0, "conduction_spin_splitting_coefficient_α_eV_Å": 0}, "ground_state": {"method": "r²SCAN", "program": "dft", "energy_above_hull_meV_per_atom": 51, "magnetic_order": "none"}, "notes_on_the_results": {"notes": ["Without the coupling, neither edge is a threefold level that lies clear of the other bands, so no split-off energy is given.", "The remaining notes are on the crystal's structure and ground state.", "Another structure of this formula, one built by analogy in space group Cc, lies 14 meV per atom below the crystal."]}, "run_times": {"this_property": ["r²SCAN+SOC single point with band energies (12 atoms, 48 k-points, with a search for the band edges over many further k-points): 18 s on 16 vCPUs (Intel Xeon)."]}}